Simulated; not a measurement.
{"formula": "YAuGa4", "space_group": "Cmcm", "property": "relaxed structure and formation energy", "method": {"name": "r²SCAN", "program": "our DFT code", "known_error": "On alloys and other crystals with few anions or none in our tests, it missed measured formation enthalpies by 0.05 eV per atom and volumes by 1.5% on average. Its competing phases and elements may have used any of our builds. Put on one zero, their energies agreed within 0.13 meV per atom in nine of ten, but about one magnetic run in fifty ended in another state."}, "notes": ["A learned potential took the relaxation's first steps, and DFT finished it. No distortion of lower symmetry was looked for, except any that an order of spins or orbitals brings, so the crystal may be unstable against one.", "The values with spin–orbit coupling rest on a further run, with no atom moved. All the others leave it out. In our tests on six compounds, our DFT code and VASP differed by 0.01 eV per atom on average in the coupling's effect on the formation energy.", "The hull is built from a list of measured and predicted phases of these elements, in the same method. Most of those were relaxed by a learned potential and then loosely by DFT, which in a few left the potential's cell as it was.", "In our tests the cohesive energies of 22 transition metals missed by 0.4 eV per atom on average, and a compound carries its elements' errors in proportion.", "The states at the Fermi level are averaged over about 0.1 eV.", "A label such as Ga1 counts that element's sites, in the structure's order.", "The formation energy is relative to hcp Y (ferromagnetic in r²SCAN, unlike the real metal; the moments lower that metal by about 40 meV per Y atom), fcc Au and α-Ga.", "Our list of phases has no other structure of this formula, so none was compared."], "values": {"formation_energy_eV_per_atom": -0.435, "energy_above_hull_meV_per_atom": 78, "cohesive_energy_eV_per_atom": 3.58, "band_gap_eV": 0.0, "states_at_fermi_level_per_eV_per_atom": 0.31, "unenhanced_sommerfeld_coefficient_mJ_per_K2_per_mol_of_atoms": 0.74, "density_g_per_cm3": 8.28, "volume_Å3_per_atom": 18.88, "magnetic_order": "none", "formation_energy_with_spin_orbit_eV_per_atom": -0.448, "band_gap_with_spin_orbit_eV": 0.0, "states_at_fermi_level_with_spin_orbit_per_eV_per_atom": 0.32, "dimensions_of_bonding": 3, "is_polar": false, "nearest_neighbours_Å": {"Au–Ga": 2.55, "Ga–Ga": 2.72, "Y–Ga": 2.82}, "neighbours": {"Y": "13 Ga at 2.82 to 3.61 Å and 2 Au at 3.27 Å", "Au": "7 Ga (1 at 2.55, 2 at 2.61 and 4 at 2.65 Å) and 2 Y at 3.27 Å", "Ga1": "6 Ga (2 at 2.72 and 4 at 2.89 Å) and 4 Y at 3.27 Å", "Ga2": "1 Au at 2.55 Å, 3 Y (1 at 2.82 and 2 at 3.52 Å) and 8 Ga (4 at 2.89 and 4 at 3.05 Å)", "Ga3": "3 Au (1 at 2.61 and 2 at 2.65 Å), 4 Ga (1 at 2.72, 1 at 2.77 and 2 at 3.05 Å) and 2 Y at 3.05 Å"}, "lowest_mixture_of_other_formulas": [{"formula": "YAuGa3", "space_group": "I4mm", "share_of_atoms": 0.667, "formation_energy_eV_per_atom": -0.614, "structure_is_by_analogy": true}, {"formula": "YGa6", "space_group": "P4/nbm", "share_of_atoms": 0.233, "formation_energy_eV_per_atom": -0.345, "structure_is_from": "the Materials Project"}, {"formula": "AuGa2", "space_group": "Fm-3m", "share_of_atoms": 0.1, "formation_energy_eV_per_atom": -0.225, "structure_is_from": "the Materials Project"}], "energy_above_that_mixture_meV_per_atom": 78}, "structure": {"cell": {"a": 4.214, "b": 15.738, "c": 6.83}, "sites": [["Y", "4c", 0, 0.3836, 0.25], ["Au", "4c", 0, 0.7244, 0.25], ["Ga", "4a", 0, 0, 0], ["Ga", "4c", 0, 0.5625, 0.25], ["Ga", "8f", 0, 0.1716, 0.0476]], "relaxed_in": "r²SCAN", "before_relaxation": {"source": "a calculated one from the Alexandria database", "space_group": "Cmcm", "cell": {"a": 4.259, "b": 15.874, "c": 6.944}, "sites": [["Y", "4c", 0, 0.3781, 0.25], ["Au", "4c", 0, 0.7197, 0.25], ["Ga", "4a", 0, 0, 0], ["Ga", "4c", 0, 0.5579, 0.25], ["Ga", "8f", 0, 0.1726, 0.0444]]}}, "notes_on_the_results": {"notes": ["No lower state came from starting with parallel spins."]}, "run_times": {"relaxation_and_ground_state": ["The learned potential PET-MAD, first guess at the structure, which DFT may not use (12 atoms): 12 s on 4 vCPUs (Intel Xeon).", "Our DFT code, r²SCAN single point, 5 runs (12 atoms): from 15 s (160 k-points, light settings) to 38 s (384 k-points) on 4 vCPUs (Intel Xeon), summing to 2.1 min.", "Our DFT code, r²SCAN relaxation, 2 runs (12 atoms): 19 s (384 k-points, 5 steps) and 29 s (162 k-points, 6 steps) on 16 vCPUs (Intel Xeon).", "Our DFT code, r²SCAN single point with band energies (12 atoms, 240 k-points, bands at 217 k-points): 11 s on 16 vCPUs (AMD EPYC).", "Our DFT code, r²SCAN single point with density of states (12 atoms, 135 k-points, 1,080-point k-mesh for the density of states): 8 s on 16 vCPUs (AMD EPYC).", "Our DFT code, r²SCAN+SOC single point with density of states (12 atoms, 135 k-points, 1,080-point k-mesh for the density of states): 65 s on 16 vCPUs (Intel Xeon).", "Together these used 44 vCPU-minutes."]}}